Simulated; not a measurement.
{"material": "LaH₂ on AlGaN₂(000-1)", "family": "contacts to nitride semiconductors", "design": {"semiconductor": "AlGaN2", "face": "(000-1)", "contact": "LaH2"}, "name": "LaH₂ on AlGaN₂(000-1)", "semiconductor": "AlGaN2", "semiconductor_face": "(000-1)", "contact": "LaH2", "contact_structure": "relaxed from COD 1538926", "contact_space_group": "Fm-3m", "spin": "none, so any magnetic order is left out", "terminating_element": null, "segregated_element": null, "method": "Periodic cells of alternating semiconductor and contact, each with two interfaces and its own orientation of the contact, which takes the strain. The learned potential PET-MAD chose each cell's endings and arrangement. Our DFT code then relaxed all but the semiconductor's middle in r²SCAN (PAW, 480 eV). A barrier joins r²SCAN's Fermi level to the bulk's HSE06 band edges through the electrostatic potential in that middle, with spin–orbit coupling in the valence edge. It is the named face's, and the interface energy is the mean of that face's and the opposite one's. The interface energy is against the bulk semiconductor and the strained contact, whose strain energy is the learned potential's, at the chemical potentials given, which are in the middle of any range that is left free, and against the pure element for any added atoms. That with no reservoir has each cell at the potentials that favour it least, of those that the two crystals allow with the difference between the two mixed elements held as given. A relaxation has settled once its forces are under 0.12 eV/Å and the next step promises under 0.03 eV, or once they are under 0.35 eV/Å and two steps have gained under 0.03 eV.", "check_against_measurements": {"summary": "This method failed its comparison with measurements on such contacts. Against published electron barriers of 13 contacts on GaN and AlN, it was 1.16 eV off (root mean square), though studies of n-type and p-type layers differ by more than that among themselves. Within one study, the difference between two contacts was 1.00 eV off, which is worse than the 0.42 eV of predicting none. AlGaN₂, BN, most compounds and interface energies are unchecked. That comparison came before the search was made to favour stoichiometric faces, and a rerun of most of its cases was still worse than predicting none. The calculated gaps of GaN and AlN are 3.15 and 5.61 eV, against a measured 3.43 (Liu et al., MRS Proceedings) and 6.02 (Physical Review B 82, 075208, 2010). So these values are this method's, and aren't known to be a real contact's.", "properties": {}}, "notes": ["across this face the ordered alloy is a stack of pure planes, and each face is tried with only three of its four endings, so which parent compound's layer the contact meets, and a surplus of up to a plane, needn't be a preference", "on this polar face the barrier is rough, as the potential's slope in the semiconductor's middle is followed in a straight line to the face", "every interface is clean and at 0 K; the search lets the outer 3 to 4 Å of each crystal mix, which for a reactive metal can take up most or all of the contact, as that may be only 11 Å thick", "the search is short and can miss the lowest arrangement, and the barriers have no image lowering or band bending", "the k-mesh is shifted to leave out the zone's centre, so states at a band's very edge aren't sampled; a negative barrier means that the Fermi level lies in the band, and its size is rough", "VASP supplied the band edges' small steps from the k-mesh to the true extrema, and the spin–orbit shift", "the two mixed elements' chemical potentials differ as the energies of formation of AlN and GaN do, or as nearly as the contact allows", "in choosing the cells, any more or less N than a stoichiometric face has was priced at whichever end of the semiconductor's range of chemical potentials favours it least", "AlGaN₂ is an ordered crystal, which stands for the alloy with equal parts", "the search could add or remove outer atoms, so the element that meets the contact needn't be the one that usually ends this face"], "caution": "Some of these results are doubtful; see the notes after them.", "electron_barrier_eV": 1.55, "hole_barrier_eV": 2.63, "hse06_band_gap_eV": 4.18, "interface_energy_J_per_m2": 0.4, "interface_energy_with_no_reservoir_J_per_m2": 0.74, "values_are": "means over the cells", "cells_without_a_result": 0, "barrier_standard_error_eV": 0.19, "barrier_standard_error_is": "from the 0.27 eV by which such a contact's cells usually scatter", "chemical_potentials_against_the_elements_eV": {"Al": -2.6, "Ga": -0.65, "N": -0.65, "La": -1.11, "H": -0.56}, "cells": [{"contact_face": "(111)", "contact_strains_percent": [3.9, 3.9], "area_angstrom2": 60.0, "formula": "H32Al28Ga28La16N59", "electron_barrier_eV": 1.4, "hole_barrier_eV": 2.78, "interface_energy_J_per_m2": 0.38, "rough_electron_barrier_at_the_opposite_face_eV": 1.95, "k_mesh": [4, 4, 1], "largest_force_eV_per_angstrom": 0.089, "relaxation_settled": true, "thickest_mixed_layer_angstrom": 2.4, "contact_atoms": 48, "contact_atoms_over_3.6_angstrom_from_the_semiconductors": 24, "structure_from_the_learned_potential": {"lattice_angstrom": [[6.291, 5.448, 0.0], [-7.864, 2.724, 0.0], [-1.064, 1.562, 33.153]], "species": ["H", "H", "H", "H", "H", "H", "H", "N", "H", "H", "H", "La", "La", "La", "La", "H", "N", "N", "H", "Ga", "Ga", "N", "Ga", "N", "N", "Ga", "N", "N", "N", "N", "Ga", "Ga", "Ga", "Al", "Al", "Al", "Al", "Al", "Al", "Al", "N", "N", "N", "N", "N", "N", "N", "Ga", "Ga", "Ga", "Ga", "Ga", "Ga", "Ga", "N", "N", "N", "N", "N", "N", "N", "Al", "Al", "Al", "Al", "Al", "Al", "Al", "N", "N", "N", "N", "N", "N", "N", "Ga", "Ga", "Ga", "Ga", "Ga", "Ga", "Ga", "N", "N", "N", "N", "N", "N", "N", "Al", "Al", "Al", "Al", "Al", "Al", "Al", "N", "N", "N", "N", "N", "N", "N", "Ga", "Ga", "Ga", "Ga", "Ga", "Ga", "Ga", "N", "N", "N", "N", "N", "N", "N", "Al", "Al", "Al", "Al", "Al", "Al", "Al", "N", "N", "N", "N", "N", "N", "N", "La", "La", "La", "La", "H", "H", "H", "H", "H", "H", "H", "H", "H", "H", "H", "La", "La", "La", "La", "H", "H", "H", "H", "H", "H", "H", "H", "La", "La", "La", "La", "H"], "cartesian_positions_angstrom": [[-1.996, 1.313, -18.074], [-2.368, 5.485, -17.862], [1.303, 3.775, -13.512], [-5.848, 2.558, -13.515], [-2.787, 4.878, -15.476], [-1.787, 1.144, -13.406], [-3.402, 3.253, -12.953], [2.061, 6.05, -11.795], [-0.94, 3.4, -11.826], [2.762, 2.056, -11.843], [6.082, 4.957, -11.785], [1.496, 3.944, -10.9], [-5.481, 2.429, -10.874], [-2.244, 1.02, -10.694], [-2.766, 5.176, -10.828], [-1.192, 6.476, -9.534], [3.584, 4.085, -9.958], [-3.326, 3.108, -9.966], [-0.336, 3.759, -9.468], [3.225, 3.691, -8.065], [-3.221, 3.512, -8.042], [-3.118, 5.396, -7.401], [-0.02, 3.665, -7.858], [-7.817, 2.724, -7.236], [1.612, 2.776, -7.365], [-1.512, 6.372, -7.884], [0.016, 5.456, -7.219], [3.103, 5.443, -7.244], [-4.773, 2.699, -7.294], [-1.595, 2.75, -7.249], [-6.302, 3.68, -8.133], [-1.569, 0.892, -7.36], [1.54, 6.329, -8.127], [-4.727, 2.718, -5.411], [-3.148, 5.433, -5.44], [-1.582, 2.778, -5.329], [0.013, 5.453, -5.352], [0.057, -0.02, -5.325], [1.593, 2.721, -5.424], [3.088, 5.423, -5.34], [-6.278, 3.645, -4.811], [3.154, 3.615, -4.832], [-3.16, 3.641, -4.819], [-1.583, 6.34, -4.819], [-1.574, 0.908, -4.878], [0.018, 3.626, -4.819], [1.565, 6.364, -4.786], [-6.291, 3.632, -2.846], [3.145, 3.632, -2.846], [-3.145, 3.632, -2.846], [-1.573, 6.356, -2.846], [-1.573, 0.908, -2.846], [0.0, 3.632, -2.846], [1.573, 6.356, -2.846], [-4.718, 2.724, -2.178], [-3.145, 5.448, -2.178], [-1.573, 2.724, -2.178], [0.0, 5.448, -2.178], [0.0, 0.0, -2.178], [1.573, 2.724, -2.178], [3.145, 5.448, -2.178], [-4.718, 2.724, -0.286], [-3.145, 5.448, -0.286], [-1.573, 2.724, -0.286], [0.0, 5.448, -0.286], [0.0, 0.0, -0.286], [1.573, 2.724, -0.286], [3.145, 5.448, -0.286], [-6.291, 3.632, 0.286], [3.145, 3.632, 0.286], [-3.145, 3.632, 0.286], [-1.573, 6.356, 0.286], [-1.573, 0.908, 0.286], [0.0, 3.632, 0.286], [1.573, 6.356, 0.286], [-6.291, 3.632, 2.252], [3.145, 3.632, 2.252], [-3.145, 3.632, 2.252], [-1.573, 6.356, 2.252], [-1.573, 0.908, 2.252], [0.0, 3.632, 2.252], [1.573, 6.356, 2.252], [-4.718, 2.724, 2.919], [-3.145, 5.448, 2.919], [-1.573, 2.724, 2.919], [0.0, 5.448, 2.919], [0.0, 0.0, 2.919], [1.573, 2.724, 2.919], [3.145, 5.448, 2.919], [-4.717, 2.727, 4.811], [-3.145, 5.447, 4.81], [-1.574, 2.722, 4.806], [0.001, 5.448, 4.807], [-0.0, 0.004, 4.806], [1.576, 2.725, 4.81], [3.15, 5.448, 4.805], [-6.296, 3.633, 5.394], [3.149, 3.637, 5.398], [-3.142, 3.629, 5.398], [-1.574, 6.36, 5.382], [-1.573, 0.908, 5.404], [-0.002, 3.628, 5.383], [1.578, 6.354, 5.381], [-1.586, 6.361, 7.326], [1.585, 6.362, 7.324], [0.002, 3.617, 7.327], [-1.573, 0.91, 7.361], [3.159, 3.648, 7.358], [-3.139, 3.621, 7.357], [-6.31, 3.639, 7.35], [0.001, 5.447, 7.96], [-3.137, 5.439, 8.014], [-4.737, 2.725, 7.993], [1.582, 2.74, 8.009], [-1.554, 2.718, 8.059], [6.275, 5.436, 8.053], [3.144, 5.472, 8.06], [0.006, 5.445, 9.795], [-3.122, 5.385, 9.892], [-4.798, 2.74, 9.858], [1.632, 2.787, 9.88], [-1.528, 2.738, 9.946], [-1.589, 8.111, 9.936], [3.115, 5.497, 9.949], [-6.336, 3.676, 10.498], [-3.171, 3.574, 10.488], [3.204, 3.658, 10.511], [0.058, 3.657, 10.59], [1.515, 6.399, 10.578], [-1.569, 6.287, 10.588], [-1.563, 0.912, 10.741], [-3.387, 2.426, 12.547], [4.238, 4.164, 12.601], [0.44, 1.674, 12.489], [-0.038, 5.455, 12.602], [-1.279, 3.298, 13.206], [-1.381, 7.528, 13.309], [-4.571, 4.505, 13.294], [2.38, 5.629, 13.215], [-1.735, 1.023, 13.894], [-2.138, 5.487, 14.239], [0.67, 3.566, 13.778], [-5.269, 1.757, 14.115], [2.756, 3.864, 14.409], [0.97, 1.408, 15.012], [0.207, 5.377, 15.172], [-1.165, 7.256, 15.661], [2.599, 5.872, 15.585], [-4.331, 4.913, 15.666], [-0.688, 3.197, 15.589], [1.686, 3.675, 16.516], [-2.025, 5.035, 16.588], [-1.334, 0.988, 16.545], [-5.276, 2.034, 16.614], [-1.332, 7.28, 18.231], [2.613, 5.92, 18.2], [-4.54, 4.358, 17.994], [-0.602, 3.165, 18.152], [-2.321, 5.038, 19.014], [1.945, 3.555, 18.937], [-5.245, 2.289, 19.092], [-1.351, 0.909, 18.975], [4.188, 4.283, 19.895]]}, "structure_relaxed_in_r2scan": {"lattice_angstrom": [[6.291, 5.448, 0.0], [-7.864, 2.724, 0.0], [-1.117, 1.587, 33.199]], "species": ["H", "H", "H", "H", "H", "H", "H", "N", "H", "H", "H", "La", "La", "La", "La", "H", "N", "N", "H", "Ga", "Ga", "N", "Ga", "N", "N", "Ga", "N", "N", "N", "N", "Ga", "Ga", "Ga", "Al", "Al", "Al", "Al", "Al", "Al", "Al", "N", "N", "N", "N", "N", "N", "N", "Ga", "Ga", "Ga", "Ga", "Ga", "Ga", "Ga", "N", "N", "N", "N", "N", "N", "N", "Al", "Al", "Al", "Al", "Al", "Al", "Al", "N", "N", "N", "N", "N", "N", "N", "Ga", "Ga", "Ga", "Ga", "Ga", "Ga", "Ga", "N", "N", "N", "N", "N", "N", "N", "Al", "Al", "Al", "Al", "Al", "Al", "Al", "N", "N", "N", "N", "N", "N", "N", "Ga", "Ga", "Ga", "Ga", "Ga", "Ga", "Ga", "N", "N", "N", "N", "N", "N", "N", "Al", "Al", "Al", "Al", "Al", "Al", "Al", "N", "N", "N", "N", "N", "N", "N", "La", "La", "La", "La", "H", "H", "H", "H", "H", "H", "H", "H", "H", "H", "H", "La", "La", "La", "La", "H", "H", "H", "H", "H", "H", "H", "H", "La", "La", "La", "La", "H"], "cartesian_positions_angstrom": [[-1.893, 1.19, -18.171], [-2.29, 5.417, -18.008], [1.336, 3.772, -13.568], [-5.796, 2.556, -13.543], [-2.75, 5.253, -15.611], [-1.704, 1.151, -13.453], [-3.358, 3.249, -12.992], [2.155, 6.045, -11.878], [-0.886, 3.4, -11.883], [2.813, 2.072, -11.895], [6.162, 4.928, -11.872], [1.529, 3.971, -10.938], [-5.392, 2.418, -10.924], [-2.176, 1.003, -10.716], [-2.748, 5.162, -10.866], [-1.211, 6.453, -9.515], [3.606, 4.062, -9.963], [-3.277, 3.132, -9.974], [-0.32, 3.754, -9.476], [3.229, 3.692, -8.076], [-3.227, 3.512, -8.054], [-3.115, 5.397, -7.383], [-0.02, 3.67, -7.88], [-7.824, 2.715, -7.219], [1.61, 2.796, -7.345], [-1.508, 6.365, -7.893], [0.007, 5.448, -7.205], [3.115, 5.447, -7.239], [-4.784, 2.707, -7.3], [-1.595, 2.747, -7.241], [-6.327, 3.707, -8.178], [-1.563, 0.893, -7.38], [1.532, 6.327, -8.163], [-4.736, 2.717, -5.435], [-3.149, 5.433, -5.446], [-1.583, 2.774, -5.334], [0.011, 5.454, -5.359], [0.054, -0.018, -5.329], [1.589, 2.722, -5.437], [3.089, 5.426, -5.351], [-6.277, 3.646, -4.796], [3.152, 3.617, -4.817], [-3.165, 3.638, -4.81], [-1.583, 6.343, -4.801], [-1.576, 0.909, -4.842], [0.015, 3.628, -4.802], [1.565, 6.366, -4.777], [-6.291, 3.632, -2.846], [3.145, 3.632, -2.846], [-3.145, 3.632, -2.846], [-1.573, 6.356, -2.846], [-1.573, 0.908, -2.846], [0.0, 3.632, -2.846], [1.573, 6.356, -2.846], [-4.718, 2.724, -2.178], [-3.145, 5.448, -2.178], [-1.573, 2.724, -2.178], [0.0, 5.448, -2.178], [0.0, 0.0, -2.178], [1.573, 2.724, -2.178], [3.145, 5.448, -2.178], [-4.718, 2.724, -0.286], [-3.145, 5.448, -0.286], [-1.573, 2.724, -0.286], [0.0, 5.448, -0.286], [0.0, 0.0, -0.286], [1.573, 2.724, -0.286], [3.145, 5.448, -0.286], [-6.291, 3.632, 0.286], [3.145, 3.632, 0.286], [-3.145, 3.632, 0.286], [-1.573, 6.356, 0.286], [-1.573, 0.908, 0.286], [0.0, 3.632, 0.286], [1.573, 6.356, 0.286], [-6.291, 3.632, 2.252], [3.145, 3.632, 2.252], [-3.145, 3.632, 2.252], [-1.573, 6.356, 2.252], [-1.573, 0.908, 2.252], [0.0, 3.632, 2.252], [1.573, 6.356, 2.252], [-4.718, 2.724, 2.919], [-3.145, 5.448, 2.919], [-1.573, 2.724, 2.919], [0.0, 5.448, 2.919], [0.0, 0.0, 2.919], [1.573, 2.724, 2.919], [3.145, 5.448, 2.919], [-4.718, 2.725, 4.813], [-3.146, 5.447, 4.812], [-1.575, 2.721, 4.809], [0.0, 5.446, 4.809], [-0.002, 0.002, 4.808], [1.574, 2.723, 4.812], [3.149, 5.446, 4.808], [-6.296, 3.631, 5.393], [3.147, 3.635, 5.396], [-3.143, 3.629, 5.394], [-1.573, 6.358, 5.381], [-1.573, 0.907, 5.399], [-0.002, 3.628, 5.38], [1.577, 6.354, 5.38], [-1.587, 6.357, 7.333], [1.585, 6.36, 7.33], [0.003, 3.616, 7.332], [-1.575, 0.907, 7.362], [3.159, 3.643, 7.362], [-3.14, 3.619, 7.361], [-6.31, 3.635, 7.357], [0.001, 5.445, 7.951], [-3.139, 5.435, 8.008], [-4.735, 2.722, 7.988], [1.582, 2.735, 8.0], [-1.555, 2.716, 8.042], [6.273, 5.433, 8.04], [3.144, 5.465, 8.048], [0.009, 5.442, 9.798], [-3.123, 5.387, 9.904], [-4.797, 2.736, 9.868], [1.628, 2.778, 9.888], [-1.53, 2.737, 9.945], [-1.595, 8.108, 9.94], [3.118, 5.486, 9.955], [-6.336, 3.666, 10.488], [-3.169, 3.575, 10.473], [3.199, 3.65, 10.508], [0.057, 3.656, 10.552], [1.518, 6.388, 10.55], [-1.563, 6.286, 10.556], [-1.567, 0.911, 10.692], [-3.37, 2.395, 12.558], [4.197, 4.124, 12.672], [0.442, 1.648, 12.516], [-0.066, 5.439, 12.638], [-1.27, 3.266, 13.12], [-1.443, 7.517, 13.268], [-4.565, 4.492, 13.216], [2.348, 5.619, 13.227], [-1.728, 0.979, 13.778], [-2.1, 5.442, 14.101], [0.69, 3.548, 13.741], [-5.413, 1.973, 13.984], [2.701, 3.758, 14.452], [0.971, 1.404, 14.991], [0.242, 5.4, 15.192], [-1.175, 7.271, 15.679], [2.683, 5.792, 15.713], [-4.44, 4.677, 15.656], [-0.63, 3.184, 15.711], [1.69, 3.641, 16.543], [-2.066, 5.018, 16.553], [-1.311, 0.959, 16.476], [-5.178, 2.275, 16.469], [-1.29, 7.277, 18.21], [2.549, 5.947, 18.219], [-4.502, 4.487, 17.996], [-0.573, 3.229, 18.174], [-2.301, 5.053, 19.002], [1.937, 3.583, 18.933], [-5.215, 2.362, 19.059], [-1.347, 0.931, 18.921], [4.192, 4.308, 19.887]]}}, {"contact_face": "(111)", "contact_strains_percent": [3.9, 3.9], "area_angstrom2": 60.0, "formula": "H33Al28Ga28La16N60", "electron_barrier_eV": 1.7, "hole_barrier_eV": 2.49, "interface_energy_J_per_m2": 0.41, "rough_electron_barrier_at_the_opposite_face_eV": 1.46, "k_mesh": [4, 4, 1], "largest_force_eV_per_angstrom": 0.11, "relaxation_settled": true, "thickest_mixed_layer_angstrom": 2.2, "contact_atoms": 49, "contact_atoms_over_3.6_angstrom_from_the_semiconductors": 25, "structure_from_the_learned_potential": {"lattice_angstrom": [[6.291, 5.448, 0.0], [-7.864, 2.724, 0.0], [-1.861, 0.624, 33.281]], "species": ["H", "H", "H", "H", "H", "H", "H", "H", "H", "N", "H", "H", "La", "La", "La", "La", "N", "N", "N", "H", "Ga", "Ga", "Ga", "N", "N", "N", "N", "N", "N", "N", "Ga", "Ga", "Ga", "Ga", "Al", "Al", "Al", "Al", "Al", "Al", "Al", "N", "N", "N", "N", "N", "N", "N", "Ga", "Ga", "Ga", "Ga", "Ga", "Ga", "Ga", "N", "N", "N", "N", "N", "N", "N", "Al", "Al", "Al", "Al", "Al", "Al", "Al", "N", "N", "N", "N", "N", "N", "N", "Ga", "Ga", "Ga", "Ga", "Ga", "Ga", "Ga", "N", "N", "N", "N", "N", "N", "N", "Al", "Al", "Al", "Al", "Al", "Al", "Al", "N", "N", "N", "N", "N", "N", "N", "Ga", "Ga", "Ga", "Ga", "Ga", "Ga", "Ga", "N", "N", "N", "N", "N", "N", "N", "Al", "Al", "Al", "Al", "Al", "Al", "Al", "N", "N", "N", "N", "N", "N", "N", "La", "La", "La", "La", "H", "H", "H", "H", "H", "H", "H", "H", "H", "H", "H", "La", "La", "La", "La", "H", "H", "H", "H", "H", "H", "H", "H", "La", "La", "La", "La", "H", "H"], "cartesian_positions_angstrom": [[-2.964, 4.176, -19.074], [-2.033, 1.847, -18.152], [1.344, 4.532, -18.129], [1.345, 4.777, -13.454], [-1.234, 2.079, -15.949], [-2.421, 6.097, -13.432], [-5.566, 3.515, -15.242], [2.952, 2.854, -13.43], [-0.247, 6.474, -11.885], [-3.357, 3.683, -11.829], [3.904, 5.114, -11.914], [0.527, 2.273, -11.875], [1.509, 4.606, -10.981], [-2.78, 5.848, -10.978], [-5.393, 3.258, -10.798], [-1.94, 2.046, -10.939], [2.051, 6.766, -10.0], [2.998, 2.986, -9.967], [-0.608, 3.919, -9.89], [-0.853, 4.91, -9.683], [1.665, 6.378, -8.12], [3.134, 3.541, -8.102], [-0.087, 3.659, -7.99], [-7.884, 2.702, -7.16], [-1.569, 2.63, -7.277], [-4.721, 2.72, -7.281], [-3.116, 5.487, -7.3], [0.04, 5.501, -7.366], [3.15, 5.371, -7.354], [1.515, 2.79, -7.283], [-1.532, 0.77, -8.07], [-1.534, 6.46, -8.113], [-6.337, 3.666, -7.421], [-3.108, 3.643, -7.532], [-4.708, 2.686, -5.324], [-3.132, 5.488, -5.375], [-1.538, 2.682, -5.356], [0.009, 5.465, -5.446], [-0.036, -0.027, -5.296], [1.569, 2.795, -5.359], [3.141, 5.433, -5.442], [-6.288, 3.651, -4.866], [3.154, 3.638, -4.816], [-3.134, 3.631, -4.871], [-1.556, 6.342, -4.8], [-1.594, 0.89, -4.798], [-0.009, 3.652, -4.822], [1.579, 6.34, -4.827], [-6.291, 3.632, -2.846], [3.145, 3.632, -2.846], [-3.145, 3.632, -2.846], [-1.573, 6.356, -2.846], [-1.573, 0.908, -2.846], [0.0, 3.632, -2.846], [1.573, 6.356, -2.846], [-4.718, 2.724, -2.178], [-3.145, 5.448, -2.178], [-1.573, 2.724, -2.178], [0.0, 5.448, -2.178], [0.0, 0.0, -2.178], [1.573, 2.724, -2.178], [3.145, 5.448, -2.178], [-4.718, 2.724, -0.286], [-3.145, 5.448, -0.286], [-1.573, 2.724, -0.286], [0.0, 5.448, -0.286], [0.0, 0.0, -0.286], [1.573, 2.724, -0.286], [3.145, 5.448, -0.286], [-6.291, 3.632, 0.286], [3.145, 3.632, 0.286], [-3.145, 3.632, 0.286], [-1.573, 6.356, 0.286], [-1.573, 0.908, 0.286], [0.0, 3.632, 0.286], [1.573, 6.356, 0.286], [-6.291, 3.632, 2.252], [3.145, 3.632, 2.252], [-3.145, 3.632, 2.252], [-1.573, 6.356, 2.252], [-1.573, 0.908, 2.252], [0.0, 3.632, 2.252], [1.573, 6.356, 2.252], [-4.718, 2.724, 2.919], [-3.145, 5.448, 2.919], [-1.573, 2.724, 2.919], [0.0, 5.448, 2.919], [0.0, 0.0, 2.919], [1.573, 2.724, 2.919], [3.145, 5.448, 2.919], [-4.719, 2.727, 4.811], [-3.149, 5.445, 4.813], [-1.574, 2.725, 4.81], [0.001, 5.446, 4.811], [-0.003, 0.003, 4.809], [1.574, 2.725, 4.815], [3.15, 5.446, 4.808], [-6.296, 3.63, 5.392], [3.147, 3.635, 5.399], [-3.146, 3.626, 5.398], [-1.576, 6.357, 5.378], [-1.576, 0.911, 5.4], [-0.003, 3.628, 5.388], [1.579, 6.356, 5.377], [-1.587, 6.354, 7.321], [1.59, 6.367, 7.322], [-0.002, 3.618, 7.342], [-1.58, 0.916, 7.36], [-3.145, 3.62, 7.362], [-6.306, 3.636, 7.35], [3.154, 3.643, 7.363], [0.007, 5.458, 7.95], [-4.737, 2.722, 8.008], [-3.138, 5.439, 8.017], [1.58, 2.732, 8.008], [6.271, 5.433, 8.021], [3.143, 5.466, 8.055], [-1.567, 2.72, 8.057], [0.055, 5.462, 9.787], [-3.117, 5.39, 9.899], [-4.799, 2.736, 9.884], [1.598, 2.77, 9.892], [-1.605, 8.099, 9.892], [3.134, 5.494, 9.948], [-1.54, 2.75, 9.963], [3.189, 3.642, 10.506], [-6.358, 3.661, 10.493], [-3.189, 3.59, 10.522], [1.552, 6.384, 10.6], [0.049, 3.681, 10.51], [-1.557, 6.296, 10.574], [-1.555, 0.905, 10.683], [-3.41, 2.413, 12.598], [0.305, 1.41, 12.493], [3.935, 3.956, 12.699], [-0.333, 5.249, 12.565], [1.237, 3.506, 13.349], [-2.617, 4.839, 13.379], [-5.818, 2.372, 13.291], [1.591, 5.83, 14.176], [-1.237, 3.094, 12.61], [-1.971, 0.718, 13.515], [-1.69, 7.178, 13.757], [0.279, 4.381, 17.746], [-1.96, 2.887, 14.582], [3.567, 4.108, 15.161], [0.35, 1.275, 15.06], [-2.939, 4.595, 15.79], [1.264, 3.506, 15.777], [-6.088, 2.018, 15.571], [-2.123, 0.982, 15.878], [1.868, 5.823, 16.562], [-2.047, 7.109, 16.603], [-1.027, 2.984, 16.596], [-5.218, 4.218, 16.542], [-2.806, 4.946, 18.333], [2.627, 3.72, 17.701], [-5.956, 2.01, 18.264], [-2.06, 0.678, 18.325], [-5.198, 4.416, 19.125], [-1.18, 2.961, 19.0], [-1.989, 7.245, 19.03], [1.852, 5.569, 18.972], [-0.127, 1.074, 20.149], [-3.57, 2.458, 19.835]]}, "structure_relaxed_in_r2scan": {"lattice_angstrom": [[6.291, 5.448, 0.0], [-7.864, 2.724, 0.0], [-1.873, 0.559, 33.388]], "species": ["H", "H", "H", "H", "H", "H", "H", "H", "H", "N", "H", "H", "La", "La", "La", "La", "N", "N", "N", "H", "Ga", "Ga", "Ga", "N", "N", "N", "N", "N", "N", "N", "Ga", "Ga", "Ga", "Ga", "Al", "Al", "Al", "Al", "Al", "Al", "Al", "N", "N", "N", "N", "N", "N", "N", "Ga", "Ga", "Ga", "Ga", "Ga", "Ga", "Ga", "N", "N", "N", "N", "N", "N", "N", "Al", "Al", "Al", "Al", "Al", "Al", "Al", "N", "N", "N", "N", "N", "N", "N", "Ga", "Ga", "Ga", "Ga", "Ga", "Ga", "Ga", "N", "N", "N", "N", "N", "N", "N", "Al", "Al", "Al", "Al", "Al", "Al", "Al", "N", "N", "N", "N", "N", "N", "N", "Ga", "Ga", "Ga", "Ga", "Ga", "Ga", "Ga", "N", "N", "N", "N", "N", "N", "N", "Al", "Al", "Al", "Al", "Al", "Al", "Al", "N", "N", "N", "N", "N", "N", "N", "La", "La", "La", "La", "H", "H", "H", "H", "H", "H", "H", "H", "H", "H", "H", "La", "La", "La", "La", "H", "H", "H", "H", "H", "H", "H", "H", "La", "La", "La", "La", "H", "H"], "cartesian_positions_angstrom": [[-2.913, 3.939, -19.565], [-2.084, 1.895, -18.277], [1.285, 4.564, -18.261], [1.281, 4.794, -13.492], [-1.409, 1.995, -16.037], [-2.487, 6.15, -13.5], [-5.51, 4.022, -15.654], [2.885, 3.002, -13.448], [-0.299, 6.577, -11.966], [-3.393, 3.73, -11.904], [3.869, 5.168, -12.012], [0.509, 2.204, -11.98], [1.491, 4.623, -10.982], [-2.813, 5.903, -11.024], [-5.434, 3.272, -10.879], [-1.95, 2.092, -11.023], [1.989, 6.8, -10.0], [2.981, 3.034, -9.962], [-0.607, 3.898, -9.883], [-0.837, 4.911, -9.721], [1.661, 6.382, -8.119], [3.14, 3.563, -8.098], [-0.096, 3.655, -7.991], [-7.884, 2.685, -7.178], [-1.576, 2.655, -7.248], [-4.726, 2.728, -7.272], [-3.126, 5.476, -7.293], [0.06, 5.481, -7.338], [3.162, 5.391, -7.359], [1.517, 2.78, -7.285], [-1.513, 0.79, -8.192], [-1.502, 6.431, -8.167], [-6.352, 3.658, -7.462], [-3.11, 3.643, -7.586], [-4.713, 2.696, -5.332], [-3.134, 5.478, -5.39], [-1.548, 2.689, -5.366], [0.01, 5.463, -5.451], [-0.041, -0.03, -5.328], [1.569, 2.789, -5.37], [3.148, 5.439, -5.466], [-6.295, 3.65, -4.831], [3.155, 3.641, -4.806], [-3.14, 3.631, -4.824], [-1.562, 6.339, -4.787], [-1.592, 0.893, -4.784], [-0.006, 3.648, -4.802], [1.582, 6.346, -4.812], [-6.291, 3.632, -2.846], [3.145, 3.632, -2.846], [-3.145, 3.632, -2.846], [-1.573, 6.356, -2.846], [-1.573, 0.908, -2.846], [0.0, 3.632, -2.846], [1.573, 6.356, -2.846], [-4.718, 2.724, -2.178], [-3.145, 5.448, -2.178], [-1.573, 2.724, -2.178], [0.0, 5.448, -2.178], [0.0, 0.0, -2.178], [1.573, 2.724, -2.178], [3.145, 5.448, -2.178], [-4.718, 2.724, -0.286], [-3.145, 5.448, -0.286], [-1.573, 2.724, -0.286], [0.0, 5.448, -0.286], [0.0, 0.0, -0.286], [1.573, 2.724, -0.286], [3.145, 5.448, -0.286], [-6.291, 3.632, 0.286], [3.145, 3.632, 0.286], [-3.145, 3.632, 0.286], [-1.573, 6.356, 0.286], [-1.573, 0.908, 0.286], [0.0, 3.632, 0.286], [1.573, 6.356, 0.286], [-6.291, 3.632, 2.252], [3.145, 3.632, 2.252], [-3.145, 3.632, 2.252], [-1.573, 6.356, 2.252], [-1.573, 0.908, 2.252], [0.0, 3.632, 2.252], [1.573, 6.356, 2.252], [-4.718, 2.724, 2.919], [-3.145, 5.448, 2.919], [-1.573, 2.724, 2.919], [0.0, 5.448, 2.919], [0.0, 0.0, 2.919], [1.573, 2.724, 2.919], [3.145, 5.448, 2.919], [-4.717, 2.727, 4.814], [-3.148, 5.445, 4.815], [-1.573, 2.723, 4.814], [0.002, 5.447, 4.814], [0.0, 0.003, 4.813], [1.575, 2.726, 4.817], [3.151, 5.447, 4.812], [-6.292, 3.634, 5.386], [3.15, 3.636, 5.395], [-3.143, 3.629, 5.394], [-1.575, 6.357, 5.371], [-1.572, 0.909, 5.394], [-0.002, 3.629, 5.384], [1.58, 6.358, 5.372], [-1.582, 6.353, 7.322], [1.595, 6.367, 7.324], [0.001, 3.618, 7.349], [-1.575, 0.918, 7.363], [-3.14, 3.622, 7.367], [-6.298, 3.64, 7.35], [3.157, 3.641, 7.368], [0.011, 5.459, 7.935], [-4.732, 2.724, 7.999], [-3.133, 5.439, 8.01], [1.583, 2.73, 8.004], [6.283, 5.435, 7.998], [3.148, 5.462, 8.034], [-1.566, 2.724, 8.047], [0.06, 5.469, 9.784], [-3.113, 5.397, 9.909], [-4.795, 2.735, 9.889], [1.59, 2.765, 9.908], [-1.595, 8.1, 9.88], [3.149, 5.497, 9.944], [-1.543, 2.747, 9.974], [3.185, 3.644, 10.496], [-6.351, 3.659, 10.495], [-3.189, 3.596, 10.509], [1.564, 6.378, 10.563], [0.044, 3.692, 10.488], [-1.542, 6.301, 10.529], [-1.538, 0.902, 10.613], [-3.495, 2.474, 12.658], [0.246, 1.325, 12.527], [3.759, 3.879, 12.741], [-0.366, 5.221, 12.58], [1.191, 3.416, 13.372], [-2.626, 4.86, 13.363], [-5.927, 2.238, 13.298], [1.682, 5.778, 13.991], [-1.271, 3.042, 12.609], [-2.056, 0.667, 13.498], [-1.842, 7.16, 13.804], [0.114, 4.542, 17.75], [-1.96, 2.8, 14.615], [3.46, 3.936, 15.228], [0.257, 1.223, 15.096], [-2.981, 4.547, 15.8], [1.088, 3.424, 15.924], [-6.149, 1.981, 15.647], [-2.188, 0.879, 15.876], [1.804, 5.79, 16.541], [-2.15, 7.059, 16.588], [-1.197, 3.015, 16.605], [-5.27, 4.21, 16.452], [-2.849, 4.838, 18.341], [2.624, 3.752, 17.708], [-6.077, 2.029, 18.265], [-2.062, 0.674, 18.36], [-5.341, 4.412, 19.19], [-1.241, 2.986, 19.03], [-2.114, 7.081, 19.068], [1.813, 5.616, 18.998], [0.17, 1.065, 19.962], [-3.654, 2.447, 19.86]]}}], "notes_on_the_results": {"notes": ["in all of its cells the two crystals have mixed, so the interface isn't abrupt: the barrier there is that of the mixed layer found, and not of the contact's own crystal and face, and the interface energy includes the heat of that reaction, as far as this thin cell and short search let it go", "the search could add or remove atoms at the chemical potentials given, as if from a reservoir, and the interface energy includes what that gained; had the two crystals been their only source, with pure elements left over or the alloy's proportions shifted, the same cells would give 0.74 J/m², or less if those elements reacted in turn"]}, "run_times": ["structure search with the learned potential PET-MAD, 3 runs (163 to 209 atoms): 1,084 to 1,222 s each on 16 vCPUs (AMD EPYC).", "r²SCAN relaxation in our DFT code, 2 runs (163 to 165 atoms): 144 to 157 s each on 16 vCPUs (AMD EPYC).", "r²SCAN single point in our DFT code (163 atoms): 312 s on 16 vCPUs (AMD EPYC).", "r²SCAN single point in our DFT code (165 atoms): 104 s on 16 vCPUs (AMD EPYC)."]}